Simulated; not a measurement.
{"formula": "C9H6DyN3O7", "space_group": "P-1", "property": "orbital make-up of the electronic states", "method": {"name": "r²SCAN+rVV10, with Löwdin's projections of the states", "program": "our DFT code", "known_error": "In our tests on 61 crystals, our DFT code and VASP agreed within 0.05 eV on a centre and 1 point on a share nine times in ten, but another choice of orbitals often changes a share by 10 to 60% of itself, and typically moves a centre by 0.1 eV, or by 0.3 for an early metal's d and 0.7 for a metal's p."}, "notes": ["Our DFT code projects the states on free atoms' orbitals, made orthogonal by Löwdin's method, and our own script averages over energy, so counts and shares are approximate.", "A shell's centre is the mean energy of the middle 80% of its filled states, over all its element's atoms, and its marks are the means around their 10% and 90% points. Its count includes its share of the bonds, so a formally empty shell has one too.", "What a shell has below the lowest energy that is counted, as in the 2s bands of N, O and F, is left out, so its count can be short.", "Energies are from the valence-band top, and states are counted down to −12 eV. A shell may have gaps between its marks, so its centre is a mean and needn't be a level. Weight in a distant band can pull a mark far out, and the centre too.", "The shares of the highest filled and the lowest empty state are means over any states that are degenerate with them. Those within 0.3 eV can differ, since a flatter band nearby can outweigh that state.", "The rest of the states lies in shells that aren't named, such as most elements' outer s, or in no orbital, as between the atoms. Most metals' empty p shells aren't projected on, so their neighbours' counts and shares take in part of that weight.", "The d shell of Dy is wide enough to take in part of the neighbours' states, so its weight in the filled states can be too high.", "The remaining notes are on the crystal's structure and ground state.", "Dy is calculated as trivalent, with its 4f electrons held in the core, so their moment and levels are left out. Its PAW file is pslibrary's, regenerated with an added f projector that was set by agreement with VASP.", "The gap in r²SCAN+rVV10 is usually too narrow, but the 4f levels that are left out, above all Pr's and Tb's, can really lie inside a wide gap, and make the real one narrower still."], "values": {"filled_shells": {"Dy 5d": {"electrons_per_atom": 1.2, "centre_eV": -4.37, "lower_mark_eV": -7.9, "upper_mark_eV": -1.7}, "C 2p": {"electrons_per_atom": 2.2, "centre_eV": -5.71, "lower_mark_eV": -9.8, "upper_mark_eV": -2.0}, "O 2p": {"electrons_per_atom": 4.7, "centre_eV": -3.84, "lower_mark_eV": -7.6, "upper_mark_eV": -1.2}, "N 2p": {"electrons_per_atom": 3.3, "centre_eV": -4.7, "lower_mark_eV": -9.6, "upper_mark_eV": -0.8}, "H 1s": {"electrons_per_atom": 0.5, "centre_eV": -6.76, "lower_mark_eV": -9.4, "upper_mark_eV": -3.9}}, "shares_within_0.3_eV_of_the_valence_band_top_percent": {"O 2p": 41, "N 2p": 41, "C 2p": 16, "Dy 5d": 1, "the rest": 2}, "shares_within_0.3_eV_of_the_conduction_band_bottom_percent": {"C 2p": 66, "N 2p": 24, "O 2p": 5, "Dy 5d": 1, "the rest": 4}, "shares_of_the_highest_filled_state_percent": {"N 2p": 42, "O 2p": 41, "C 2p": 15, "the rest": 1}, "shares_of_the_lowest_empty_state_percent": {"C 2p": 70, "N 2p": 20, "O 2p": 4, "Dy 5d": 1, "the rest": 5}}, "structure": {"cell": {"a": 6.988, "b": 7.724, "c": 10.147, "alpha": 92.06, "beta": 101.42, "gamma": 102.42}, "sites": [["Dy", "2i", 0.2141, 0.206, 0.0772], ["C", "2i", 0.0554, 0.8799, 0.2356], ["C", "2i", 0.0912, 0.5501, 0.9732], ["C", "2i", 0.1516, 0.7525, 0.4906], ["C", "2i", 0.1675, 0.0041, 0.3492], ["C", "2i", 0.2116, 0.9421, 0.4769], ["C", "2i", 0.3052, 0.0649, 0.5873], ["C", "2i", 0.3125, 0.292, 0.433], ["C", "2i", 0.3527, 0.2429, 0.5653], ["C", "2i", 0.4982, 0.0487, 0.9348], ["O", "2i", 0.0083, 0.9405, 0.1184], ["O", "2i", 0.0711, 0.684, 0.9109], ["O", "2i", 0.1844, 0.6814, 0.5994], ["O", "2i", 0.246, 0.4881, 0.9974], ["O", "2i", 0.4044, 0.1702, 0.9212], ["O", "2i", 0.4117, 0.0036, 0.1484], ["O", "2i", 0.474, 0.6105, 0.8081], ["N", "2i", 0.0003, 0.7103, 0.2503], ["N", "2i", 0.0528, 0.6539, 0.3747], ["N", "2i", 0.2229, 0.1768, 0.3268], ["H", "2i", -0.0133, 0.5224, 0.3809], ["H", "2i", 0.339, 0.0205, 0.6873], ["H", "2i", 0.3535, 0.43, 0.4114], ["H", "2i", 0.3794, 0.6603, 0.7449], ["H", "2i", 0.4185, 0.3426, 0.6494], ["H", "2i", 0.3975, 0.5545, 0.8731]], "relaxed_in": "r²SCAN+rVV10", "starting_structure": "a measured one from the Crystallography Open Database"}, "ground_state": {"method": "r²SCAN+rVV10", "program": "our DFT code", "energy_above_hull_meV_per_atom": 174, "magnetic_order_without_4f_moments": "none"}, "notes_on_the_results": {"notes": ["The remaining notes are on the crystal's structure and ground state.", "Its volume ends 5% smaller than in the measured structure from which it began. The calculation leaves out thermal and zero-point expansion."]}, "run_times": {"this_property": ["Our DFT code, r²SCAN+rVV10 single point with density of states (52 atoms, 48 k-points, 432-point k-mesh for the density of states): 2.6 min on 16 vCPUs (AMD EPYC)."]}}